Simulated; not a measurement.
{"formula": "KAl3(SO4)2(OH)6", "space_group": "R-3m", "property": "relaxed structure and ground state", "method": {"name": "r²SCAN", "program": "dft", "in_general": "The crystal is relaxed with density functional theory in a plane-wave PAW code, using r²SCAN, a meta-GGA functional, with spin. DFT starts from a learned potential's guess (PET-MAD or PET-OMat) where that lies near the starting structure, and from the starting structure too where the guess goes far. A few collinear magnetic orders are tried wherever a moment survives, and the relaxation keeps the starting symmetry unless such an order lowers it. All this is at 0 K, for perfectly ordered crystals, without zero-point energy, spin–orbit coupling, a Hubbard U or long-range dispersion forces."}, "structure": {"cell": {"a": 6.993, "c": 17.244}, "sites": [["K", "3a", 0, 0, 0], ["Al", "9d", 0.5, 0, 0.5], ["H", "18h", 0.1372, 0.8628, 0.5537], ["S", "6c", 0, 0, 0.3035], ["O", "6c", 0, 0, 0.388], ["O", "18h", 0.1153, 0.8847, 0.726], ["O", "18h", 0.1261, 0.8739, 0.1403]], "relaxed_in": "r²SCAN", "starting_structure": "a measured one from the Crystallography Open Database", "before_relaxation": {"space_group": "R-3m", "cell": {"a": 7.02, "c": 17.223}, "sites": [["K", "3a", 0, 0, 0], ["Al", "9d", 0.5, 0, 0.5], ["H", "18h", 0.1593, 0.8407, 0.5467], ["S", "6c", 0, 0, 0.3029], ["O", "6c", 0, 0, 0.3871], ["O", "18h", 0.1155, 0.8845, 0.7266], ["O", "18h", 0.1259, 0.8741, 0.1426]]}}, "values": {"volume_Å3_per_atom": 9.36, "density_g_per_cm3": 2.83, "formation_energy_eV_per_atom": -1.997, "cohesive_energy_eV_per_atom": 4.74, "band_gap_eV": 6.52, "least_direct_gap_eV": 7.03, "magnetic_order": "none"}, "measured": ["Measured at an unlisted temperature: a = 7.020 Å and c = 17.223 Å (Neues Jahrbuch für Mineralogie, Monatshefte, page 406, 1976; COD 9009284). The relaxed volume is 0.7% smaller. In the measured cell, the relaxed fractional coordinates put every atom but H within 0.04 Å of its measured place, and every H within 0.30 Å. A measured place of H is often rough, above all where it was found with X-rays, which hardly see H and put it too near the atom that it is bonded to."], "notes_on_the_results": {"notes": ["Relaxed KAl₃(SO₄)₂(OH)₆: space group R-3m, 26 atoms in the primitive cell, 9.36 Å³ per atom, 2.83 g/cm³", "Neighbours: K has 12 O (6 at 2.83 and 6 at 2.86 Å) [distorted KO₁₂ icosahedron]. Al has 6 O (4 at 1.88 and 2 at 1.95 Å) [AlO₆ octahedron]. H has 1 O at 0.97 Å, and faces 1 O at 1.94 Å (O–H···O 178°). S has 4 O (1 at 1.46 and 3 at 1.49 Å). O1 has 1 S at 1.46 Å. O2 has 1 S at 1.49 Å, 1 Al at 1.95 Å (S–O–Al 129°) and 1 K at 2.83 Å. O3 has 1 H at 0.97 Å, 2 Al at 1.88 Å (Al–O–Al 137°) and 1 K at 2.86 Å. The shortest Al–Al distance is 3.50 Å and K–Al 3.51 Å.", "DFT ends in this structure both from the starting structure and from a learned potential's guess.", "Formation energy: −1.997 eV per atom, from bcc K (space group Im-3m), fcc Al (space group Fm-3m), H₂ molecules, orthorhombic S₈ (space group Fddd) and O₂ molecules.", "Magnetism: no moments survive from a start with parallel spins.", "Band gap (r²SCAN): 6.52 eV, indirect, from the zone-boundary point k = (0.5, 0, 0.5) to Γ. The least direct gap is 7.03 eV, at Γ. Here k is in the reciprocal axes of the conventional cell."]}, "run_times": {"this_calculation": ["r²SCAN single point, 3 runs (26 atoms): from 12 s (196 k-points) to 17 s (50 k-points, spin-polarised) on 4 vCPUs (AMD EPYC), summing to 46 s.", "r²SCAN relaxation (26 atoms, 50 k-points, 6 steps): 12 s on 16 vCPUs (Intel Xeon).", "r²SCAN relaxation (26 atoms, 3×3×3 k-mesh, 10 steps): 23 s on 4 vCPUs (AMD EPYC).", "r²SCAN single point with band energies (26 atoms, 50 k-points, bands at 33 k-points): 9 s on 16 vCPUs (Intel Xeon).", "r²SCAN single point with band energies (26 atoms, 50 k-points, bands at 8 k-points): 6 s on 4 vCPUs (AMD EPYC).", "Together these used 11 vCPU-minutes."]}}